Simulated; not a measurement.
{"material": "amorphous P₁₃Se₈₇", "nominal_atomic_percent": {"P": 13.0, "Se": 87.0}, "how_its_cells_were_made": "A learned potential (a NEP) cooled 6 melts of about 100 atoms (starting temperature 1200 K) at 0.7 K/ps, under 0.3 GPa, and another, PET-MAD, annealed them. VASP, in r²SCAN+rVV10 without spin, then relaxed each glass's atoms and volume at 0 K. The melts were cooled under a load, which was chosen to bring six trial glasses near their measured densities. So fast a quench leaves more disorder than a real glass has, and the composition may really crystallise or unmix.", "cell": "Number 6 of 6. One cell's values scatter about the glass's.", "atoms_in_the_cell": {"P": 12, "Se": 85}, "structure": {"method": "A learned potential's quench, last relaxed in r²SCAN+rVV10 by our DFT code.", "cubic_cell_side_angstrom": 14.194, "positions_angstrom": {"P": [[12.05, 1.36, 12.58], [10.38, 10.54, 8.87], [3.26, 2.66, 11.41], [6.17, 13.22, 6.74], [3.98, 13.25, 9.42], [7.05, 1.09, 6.73], [10.26, 12.86, 11.25], [5.12, 3.75, 10.85], [9.77, 0.19, 2.34], [7.2, 10.68, 2.91], [8.09, 5.17, 4.31], [10.0, 4.52, 5.28]], "Se": [[3.87, 4.14, 2.24], [6.95, 7.15, 10.11], [12.57, 12.37, 4.87], [2.16, 1.56, 1.53], [12.63, 3.35, 11.58], [3.15, 10.3, 14.03], [9.16, 9.41, 7.36], [2.36, 4.08, 12.95], [8.3, 5.08, 2.22], [9.32, 7.56, 9.98], [1.88, 1.93, 9.94], [10.13, 0.93, 11.27], [1.83, 7.15, 8.18], [1.08, 12.48, 2.58], [6.76, 12.22, 8.74], [0.87, 2.62, 14.04], [2.24, 13.49, 0.81], [8.92, 11.37, 5.96], [12.21, 11.71, 1.46], [4.37, 7.69, 1.47], [13.37, 6.78, 13.89], [4.01, 13.89, 7.19], [6.64, 12.53, 2.02], [1.72, 12.88, 9.61], [8.2, 13.92, 4.01], [11.52, 1.08, 3.05], [4.69, 11.74, 12.96], [5.82, 2.62, 3.18], [12.98, 4.95, 8.39], [2.59, 8.76, 12.37], [6.43, 3.89, 5.18], [1.62, 10.52, 9.22], [4.02, 0.76, 12.43], [0.76, 9.67, 11.24], [0.83, 6.55, 1.3], [3.63, 10.27, 3.47], [10.85, 3.93, 8.57], [10.23, 12.78, 8.9], [0.78, 7.45, 4.85], [8.07, 10.32, 13.69], [12.06, 10.13, 13.94], [5.68, 9.94, 4.48], [7.71, 4.31, 13.33], [11.58, 7.97, 0.65], [5.91, 8.15, 8.23], [7.42, 1.88, 8.83], [7.29, 6.66, 13.32], [11.07, 4.8, 12.53], [4.94, 6.6, 13.69], [13.59, 0.23, 11.33], [6.25, 10.21, 12.18], [14.08, 4.77, 2.67], [8.91, 1.79, 0.86], [13.21, 0.88, 7.4], [7.62, 7.26, 5.08], [7.7, 8.99, 1.39], [1.73, 2.49, 5.51], [2.61, 12.29, 4.35], [2.59, 4.63, 5.72], [4.7, 11.09, 9.1], [5.74, 6.61, 6.51], [3.29, 5.26, 7.96], [12.32, 10.07, 5.18], [9.43, 5.33, 7.32], [9.25, 10.35, 3.87], [12.64, 10.38, 8.71], [4.24, 5.8, 10.71], [5.18, 2.81, 8.77], [12.86, 8.25, 7.88], [5.28, 1.32, 0.11], [12.9, 6.8, 9.82], [9.68, 9.72, 10.86], [2.42, 8.42, 6.31], [7.53, 0.9, 13.41], [4.58, 0.93, 3.97], [0.02, 13.2, 6.42], [11.81, 5.1, 2.56], [9.21, 0.84, 6.03], [11.17, 6.32, 4.51], [12.4, 12.45, 11.88], [4.12, 6.12, 3.31], [9.02, 4.19, 11.42], [13.93, 9.14, 3.67], [9.96, 12.51, 1.04], [13.56, 2.54, 5.75]]}}, "density": {"method": "The volume that VASP's r²SCAN+rVV10 gave after the learned potential's quench.", "known_error": "It was about 4% under the measured density in 32 chalcogenide glasses and films.", "g_per_cm3": 4.11}, "thermal_conductivity": {"method": "Calculated by the harmonic theory of Allen and Feldman, in r²SCAN+rVV10 without spin, by our plane-wave PAW DFT code. That relaxed the cell's atoms again at its volume, to 0.003 eV/Å, and found its force constants by perturbation theory, at 300 eV and Γ. They were interpolated to 4×4×4 wavevectors, with the long-ranged forces of the Born charges. A mode's diffusivity sums its couplings to the others by the heat flux, and we gave that sum's delta function a Gaussian's standard deviation of 0.38 meV, which is four spacings of the lower half of the modes. The modes have Bose–Einstein statistics, and the structure is frozen at every temperature. Anharmonicity, the long free paths of sound waves, any electrons' heat and a film's interfaces are left out.", "known_error": "It usually reads low, and it failed its check on changes. For about 35 chalcogenide glasses and films at room temperature, it gave a median of about 0.75 of the measured value, and 0.6 to 1.15 for eight in ten. Most bulk selenides read about 0.7, as did Ge₂Sb₂Te₅, the best-measured film, while one laboratory's films and two Te-rich glasses mostly read high. It followed the changes among bulk Ge–Ga–Se glasses, but among like tellurides it did worse than assuming none. Other temperatures are unchecked, and many such glasses soften or crystallise below 600 K.", "at_300_k_w_per_m_k": 0.142, "along_x_y_and_z_at_300_k_w_per_m_k": [0.128, 0.152, 0.146], "by_temperature_w_per_m_k": {"100 K": 0.132, "150 K": 0.138, "200 K": 0.14, "250 K": 0.142, "300 K": 0.142, "400 K": 0.143, "500 K": 0.143, "600 K": 0.143}}, "dielectric_response": {"method": "Perturbation theory in r²SCAN+rVV10 by our DFT code, on one shifted k-point, with the ions' part from the harmonic modes at Γ. One soft mode can dominate that part in a cell.", "known_error": "These weren't checked against measurements, and defect levels in a quenched cell's gap can inflate them. In 99 chalcogenide cells the electronic constant was a median 6% above that of a method in VASP, and the static one 9%. In this cell, the program warned that the k-points may be too few for this response.", "electronic_dielectric_constant": 8.33, "static_dielectric_constant": 12.6, "mean_born_charges_e": {"P": 1.37, "Se": -0.19}}, "run_times": ["r²SCAN+rVV10 relaxation, perturbation theory with a field and Allen–Feldman sums in our DFT code (97 atoms): 777 s on 16 vCPUs (AMD EPYC)."]}